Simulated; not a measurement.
{"formula": "MoMnIr6", "space_group": "P4/mmm", "property": "electric field gradients and quadrupole couplings", "method": {"name": "r²SCAN", "program": "dft", "known_error": "These runs use the DFT code's usual PAW data, as the ground state did."}, "notes": ["The gradients are for atoms at rest. Vzz is the tensor's principal value of largest size. A coupling is the size of eQVzz/h, for the isotope's tabulated quadrupole moment Q (Stone, IAEA, INDC(NDS)-0833, 2021). A site's number counts its element's sites in the structure's order.", "Spin–orbit coupling is left out, which can move the gradients at and beside Ir. In our tests it moved some heavy elements' by next to nothing, and Bi's in Bi₂Se₃ by over half.", "The gradients are those of the magnetic state, whose order, uneven filling of the orbitals or slight distortion can give a site a gradient or an asymmetry that the structure's symmetry forbids. Where it makes a site's atoms differ, the largest is given. An NQR line leaves out the hyperfine field of that order, which would split it.", "The remaining notes are on the crystal's structure and ground state.", "r²SCAN can give a metal moments that are too large, or that the real one lacks, and can choose the wrong order."], "caution": "Some of these results are doubtful; see the notes after them.", "values": {"sites": {"Mo": {"Vzz_1e21_V_per_m2": -1.25, "asymmetry": 0.0, "isotope": "95Mo", "quadrupole_coupling_size_MHz": 0.667, "highest_NQR_line_MHz": 0.2}, "Mn": {"Vzz_1e21_V_per_m2": -1.07, "asymmetry": 0.0, "isotope": "55Mn", "quadrupole_coupling_size_MHz": 8.58, "highest_NQR_line_MHz": 2.57}, "Ir1": {"Vzz_1e21_V_per_m2": 2.48, "asymmetry": 0.29, "Vzz_axis": "at right angles to c (towards a neighbouring Mn)", "isotope": "191Ir", "quadrupole_coupling_size_MHz": 48.9, "highest_NQR_line_MHz": 24.8}, "Ir2": {"Vzz_1e21_V_per_m2": -3.28, "asymmetry": 0.25, "Vzz_axis": "at right angles to c", "isotope": "191Ir", "quadrupole_coupling_size_MHz": 64.6, "highest_NQR_line_MHz": 32.7}}}, "structure": {"cell": {"a": 5.439, "c": 3.845}, "sites": [["Mo", "1a", 0, 0, 0], ["Mn", "1c", 0.5, 0.5, 0], ["Ir", "2f", 0, 0.5, 0], ["Ir", "4k", 0.2479, 0.2479, 0.5]], "relaxed_in": "r²SCAN", "starting_structure": "a calculated one from the Alexandria database"}, "ground_state": {"method": "r²SCAN", "program": "dft", "energy_above_hull_meV_per_atom": 0, "magnetic_order": "ferromagnetic"}, "notes_on_the_results": {"notes": ["At Ir1, a coarser mesh of k-points changes the gradient by 13%.", "At Ir2, a coarser mesh of k-points changes the gradient by 7%.", "By Löwdin's projections in the DFT code, Ir1's d orbitals hold 7.90 electrons, and dxy + dx²−y² − (dxz + dyz)/2 − dz² is −0.10, with z along the axis of Vzz; Ir2's d orbitals hold 7.91 electrons, and dxy + dx²−y² − (dxz + dyz)/2 − dz² is +0.05, with z along the axis of Vzz. These counts move charge from anions to cations, so they compare only between sites with like neighbours, and to about 0.03 electron. A positive imbalance makes Vzz more positive, but uneven p orbitals, which aren't counted, often outweigh it.", "The gradient at Ir1 and Ir2 is less sure than the known error says.", "At Mo and Mn, a coarser mesh of k-points may change the gradient by up to a quarter, or by 0.04 × 10²¹ V/m² where it is small."]}, "run_times": {"this_property": ["r²SCAN single point with electric field gradients (8 atoms, 3,388 k-points, spin-polarised): 83 s on 16 vCPUs (Intel Xeon).", "r²SCAN single point with electric field gradients on a coarser k-mesh as a check (8 atoms, 1,620 k-points, spin-polarised): 3.0 min on 4 vCPUs (Intel Xeon).", "r²SCAN single point (8 atoms, 896 k-points, spin-polarised): 85 s on 4 vCPUs (AMD EPYC).", "Together these used 40 vCPU-minutes."]}}